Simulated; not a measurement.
{"formula": "YPS", "space_group": "Pnma", "property": "spin–orbit splittings at the band edges", "method": {"name": "r²SCAN with spin–orbit coupling", "program": "dft", "known_error": "In our tests on 11 semiconductors with no atom heavier than tellurium, r²SCAN's split-off energies were typically 5% under the measured ones (in Carrier and Wei, arXiv:cond-mat/0403409), while its gaps are usually too narrow, and its spin splittings have had only one test against measurement (Sakano et al., arXiv:1205.3005)."}, "notes": ["The bands, and so the gap, were made self-consistent with spin–orbit coupling, with no atom moved.", "The crystal has an inversion, which with time reversal keeps every level twofold, so no band's spins are split.", "Coordinates of k are in the reciprocal axes of the conventional cell."], "values": {"r²SCAN_gap_without_the_coupling_eV": 0.52, "r²SCAN_gap_with_the_coupling_eV": 0.52, "valence_top_at": "near k = (0.3, 0, 0)", "conduction_bottom_at": "near k = (0.49, 0, 0)", "valence_spin_splitting_meV": 0, "valence_spin_splitting_coefficient_α_eV_Å": 0, "conduction_spin_splitting_meV": 0, "conduction_spin_splitting_coefficient_α_eV_Å": 0}, "structure": {"cell": {"a": 5.378, "b": 5.335, "c": 16.747}, "sites": [["Y", "4c", 0.0123, 0.25, 0.147], ["Y", "4c", 0.4854, 0.25, 0.8619], ["P", "8d", 0.2043, 0.5386, 0.9972], ["S", "4c", 0.0088, 0.25, 0.3162], ["S", "4c", 0.4867, 0.25, 0.6888]], "relaxed_in": "r²SCAN", "starting_structure": "a calculated one from the Materials Project"}, "ground_state": {"method": "r²SCAN", "program": "dft", "energy_above_hull_meV_per_atom": 0, "magnetic_order": "none"}, "notes_on_the_results": {"notes": ["Without the coupling, neither edge is a threefold level that lies clear of the other bands, so no split-off energy is given.", "The remaining notes are on the crystal's structure and ground state.", "At its size, the gap in r²SCAN is typically 20 to 40% too narrow, by our tests, and can be under half the real one."]}, "run_times": {"this_property": ["r²SCAN+SOC single point with band energies (24 atoms, 32 k-points, with a search for the band edges): 11 min on 16 vCPUs (AMD EPYC)."]}}